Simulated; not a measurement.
{"formula": "Zr2Ru3Bi2", "space_group": "R3m", "property": "band gap", "method": {"name": "HSE06, without phonons or spin–orbit coupling, but for the values that name the coupling", "program": "dft", "known_error": "In our tests on 13 compounds of Ru, Rh or Os without moments, to which it gave under 2.3 eV, HSE06's gap was always wider than the measured one, by 0.35 eV on average."}, "notes": ["The change that spin–orbit coupling makes to the gap is from HSE06 made self-consistent with it."], "values": {"band_gap_eV": 0.64, "gap_type": "direct", "valence_top_at": "Γ", "conduction_bottom_at": "Γ", "least_direct_gap_eV": 0.64, "band_gap_with_spin_orbit_eV": 0.64, "least_direct_gap_with_spin_orbit_eV": 0.64}, "structure": {"cell": {"a": 4.583, "c": 22.302}, "sites": [["Zr", "3a", 0, 0, 0], ["Zr", "3a", 0, 0, 0.4941], ["Ru", "3a", 0, 0, 0.1258], ["Ru", "3a", 0, 0, 0.619], ["Ru", "3a", 0, 0, 0.8737], ["Bi", "3a", 0, 0, 0.253], ["Bi", "3a", 0, 0, 0.7439]], "relaxed_in": "r²SCAN", "starting_structure": "a calculated one from the Open Quantum Materials Database"}, "ground_state": {"method": "r²SCAN", "program": "dft", "energy_above_hull_meV_per_atom": 31, "band_gap_eV": 0.38, "band_gap_with_spin_orbit_eV": 0.38, "magnetic_order": "none"}, "notes_on_the_results": {"notes": ["The coupling changes the ground state's gap by at most a third, and on average narrows its direct gaps by under a third of the least one, so the bands are taken not to be inverted by it."]}, "run_times": {"this_property": ["HSE06 single point with band energies (7 atoms, 108 k-points, bands at 4 k-points): 34 s on 16 vCPUs (AMD EPYC).", "HSE06+SOC single point with band energies (7 atoms, 108 k-points, bands at 1 k-point): 2.5 min on 16 vCPUs (AMD EPYC).", "Together these used 50 vCPU-minutes."]}}